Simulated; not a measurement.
{"formula": "Ba2AuZn5", "space_group": "Cmcm", "property": "plasma frequency and Fermi velocity", "method": {"name": "r²SCAN", "program": "The DFT code and BoltzTraP2 26.3.1", "known_error": "In our tests on 28 metals, its plasma frequencies missed the measured ones by 13% in the median and were mostly too high, most of all in the magnets Fe and FeSn, at 1.7 and 2.6 times the measured."}, "notes": ["BoltzTraP2 interpolated the bands from 1777 irreducible k-points. The sums over the Fermi surface are at 300 K, without spin–orbit coupling. The plasma frequency is Drude's, unscreened. All electrons are taken to have one mean free path λ, which isn't calculated. Correlations that make electrons heavier are left out."], "structure": {"cell": {"a": 4.573, "b": 17.2, "c": 9.598}, "sites": [["Ba", "4a", 0, 0, 0], ["Ba", "4c", 0, 0.1903, 0.25], ["Au", "4c", 0, 0.5499, 0.25], ["Zn", "4c", 0, 0.3936, 0.25], ["Zn", "8f", 0, 0.1849, 0.6182], ["Zn", "8f", 0, 0.3387, 0.5024]], "relaxed_in": "r²SCAN", "starting_structure": "a calculated one from the Alexandria database"}, "values": {"plasma_frequency_eV": 2.94, "rms_fermi_velocity_1e5_m_per_s": 3.9, "resistivity_times_mean_free_path_1e-16_ohm_m2": 24.3, "lowest_plasma_frequency_eV": 2.22, "highest_plasma_frequency_eV": 3.51, "resistivity_times_mean_free_path_along_best_axis_1e-16_ohm_m2": 17.9, "resistivity_times_mean_free_path_along_worst_axis_1e-16_ohm_m2": 38.7}, "ground_state": {"method": "r²SCAN", "program": "dft", "energy_above_hull_meV_per_atom": 78, "magnetic_order": "none"}, "notes_on_the_results": {"notes": ["The plasma frequency is 3.51 eV along a, 2.94 along c and 2.22 along b, with a root mean square of 2.94. On their own k-mesh, these sums have 0.51 states per eV and atom at the Fermi level.", "The resistivity times λ is 17.9 × 10⁻¹⁶ Ω m² along a, 23.9 along c and 38.7 along b, with a harmonic mean of 24.3."]}, "run_times": {"this_property": ["r²SCAN single point with band energies, 10 runs (16 atoms, 108 k-points): from 12 s (bands at 56 k-points) to 1.8 min (bands at 889 k-points) on 16 vCPUs, summing to 7.0 min.", "BoltzTraP2, band interpolation and Boltzmann transport, 5 runs (16 atoms, 10 bands): from 3 s (56 irreducible k-points) to 16 s (1,777 irreducible k-points) on 4 vCPUs (AMD EPYC), summing to 33 s.", "Together these used 1.9 vCPU-hours."]}}